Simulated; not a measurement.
{"property": "core-level binding energies and their shifts (XPS)", "surface": "bare anatase TiO₂(101)", "species": "SiH2Cl2 (dichlorosilane), after a reaction on the surface. It is split into ClH2Si (bonded to the surface's O and Ti) and Cl (bonded to the surface's Ti). Within the adsorbate 1 Si–Cl bond opened.", "structure_from": "r²SCAN+rVV10 in our DFT code relaxed it, after a search with a learned potential. That search was for the whole adsorbate and met this product on the way, so other products may lie lower, and the barrier to it wasn't calculated. In that functional it lies at -1.56 eV from the clean slab and the free adsorbate.", "series": ["Core levels of the products of the adsorption of the chlorosilanes on bare anatase TiO₂(101), changing the number of Cl", "Core levels of the products of the adsorption of the disubstituted silanes, SiH2X2, on bare anatase TiO₂(101), changing the group X", "Core levels of the products of the adsorption of SiH2Cl2 on bare oxides, changing the oxide", "Core levels of the products of the adsorption of SiH2Cl2 on bare TiO₂ and SrTiO₃, changing the form and face"], "slab": "The slab was cut from the bulk crystal, with 4 corrugated layers, of which the lowest is held. Its back is bare and relaxed. Here its cell has 96 O, 48 Ti, Si, 2 H and 2 Cl in all, on 1.16 nm², which makes 0.86 of the added species per nm².", "definition": "A binding energy is the energy that takes one electron out of that atom's core shell, with the other electrons relaxed and the nuclei held, as in the main line of an X-ray photoelectron spectrum (XPS). It counts from the clean face's vacuum level, with the substrate's own lines held where they are on the clean face, as spectra are aligned in practice. A measured spectrum counts from the sample's Fermi level, and so lies several eV lower, so it's the distances between the lines here, the substrate's included, that compare with one. A shift is this line less the other, so that a positive one is a higher binding energy. Its initial-state part is the change in the depth of the shell's Kohn–Sham level without a hole, and its final-state part is the rest, which is negative where the hole is better screened. Satellites, multiplets and vibrations are left out.", "method": "Plane-wave PAW DFT in VASP 6.6.1, in r²SCAN, HSE06 and PBEsol, all on that one structure, with a cutoff of 450 eV, real-space projectors, Gaussian smearing of 0.05 eV, the Γ point, and the Coulomb kernel cut off across the vacuum. The PAW files are O, Ti_sv, Si_GW, H and Cl_GW. Each energy is the difference of two self-consistent total energies, with and without the hole (ΔSCF). The hole is spherical and has no spin, and the rest of the core is frozen. The runs have no spin. The electron leaves the slab. Our own classical correction turns the thin slab, with a hole in every cell, into a thick solid with one hole. It treats the hole as a charge in a layered dielectric (after Komsa and Pasquarello, Phys. Rev. Lett. 110, 095505, 2013), whose permittivity is the slab's own answer to a field in r²SCAN. With a hole the bands' fillings are held, with few or no empty bands, so VASP's warnings of too few bands and of their order are expected. The energy is minimised until a step gains under 3 meV, or for at most 16 steps (twice, if those still gain over 30), in PBEsol from the ground state's orbitals, and then in each other functional from the last one's. That aims at the state which grows out of the ground state, though where the hole pulls an empty level down, electrons can drift into it. Charges are Bader's, from critic2, and count the hole's own. They're only a rough guide to a shift, since a hole makes its atom's basin swell, and the border between two atoms of one element moves easily. So a species' gain of Bader electrons overstates what the hole draws from the slab, most of all where its atom is bonded to the surface. A bond here is a distance within about 0.4 Å of the sum of two covalent radii. For H that is 0.3 Å, so a line's fragment may be named without an H that bridges to the surface.", "scale": "The calculation gives only differences, so each functional is made to match one measured line of each element, which no shift depends on: Si 2p3/2 at 107.1 eV in SiH4 gas (our estimate from the 107.3 eV that Ozaki et al., 2016 give for Si 2p, which we take for the doublet's centre); Cl 2p3/2 at 207.39 eV in HCl gas (as given by Beach, 1985); Ti 2p3/2 at 453.8 eV from the Fermi level in titanium (as given by the X-Ray Data Booklet), with HSE06 made to match r²SCAN on TiCl4 gas instead; O 1s at 539.9 eV in H2O gas (as given by Ozaki et al., 2016). ", "known_errors": "Our lab check was on OH, water and small molecules on oxides, half of them on TiO₂. r²SCAN missed 14 measured shifts between two lines of one element in one sample by 0.30 eV on average, or 11% of their mean size (HSE06 by 0.31 eV and PBEsol by 0.29 eV), and by 1.1 at most, and had the right sign in 14 of the 14 of 0.2 eV or more. It missed 4 distances between lines of unlike elements by 0.34 eV on average, or 0.16% (HSE06 by 0.26 eV and PBEsol by 0.53 eV), and by 0.5 at most. That met our own marks. It had no case like this one, with such a species on this sort of substrate, so these values' errors may be larger. A transition metal's own line in a compound is less sure: r²SCAN missed 6 measured shifts of Ti, Cr, Fe and Co between gases by 0.45 eV on average, or 18% (HSE06 by 0.30 eV). The scale of Ti is set in a metallic crystal, and carries over to other materials less well. On such scales r²SCAN's binding energies of gases were off from measurements by -0.1 to +0.1 eV for Sn, -1.2 to -0.3 eV for Ti, -1.1 to -0.3 eV for Cr, +0.3 to +0.4 eV for Fe and +0.2 to +0.9 eV for Co (at most 0.3%), and no other element was tested. A distance between such a line and another element's has that error too, and shifts between like compounds should be surer. On the molecules by which we chose the PAW files, r²SCAN's shifts differed on average from those of all-electron PySCF, whose whole core relaxes, by 0.18 eV for Si (7%; 6 molecules; 0.11 eV in the final-state part alone), 0.09 eV for Cl (3%; 7 molecules; 0.03 eV in the final-state part alone), 0.09 eV for Ti (3%; 3 molecules; 0.10 eV in the final-state part alone) and 0.03 eV for O (2%; 8 molecules; 0.05 eV in the final-state part alone). In tests on a few insulators and semiconductors, a line moved by 0.03 eV on average and 0.16 at most with the holes twice as far apart, at the same coverage (21 holes, in PBEsol); by 0.03 eV on average and 0.10 at most with a thicker slab (9 holes, in PBEsol); by 0.01 eV on average and 0.08 at most with a finer k-mesh (15 holes, in PBEsol); by 0.03 eV on average and 0.13 at most with a cutoff of 600 eV and exact projectors (9 holes, in r²SCAN). Between our thin slabs of one compound, the distance of the substrate's own lines from each other varies by up to about 0.4 eV (0.7 in SrTiO₃). No shift of a surface species from a free molecule was checked against measurements, and such a one also has the error of the face's vacuum level. The lines are for this coverage, and include the field of the species in the other cells. In three PBEsol tests outside metals, a quarter of the coverage moved a line by 0.14 to 0.37 eV, or 14 to 27% of the species' change to the vacuum level. A line also depends on its structure: bonds 0.02 Å shorter moved one molecule's Hf 4f by 0.22 eV.", "substrate": {"about": "Its own lines are of a hole on one atom near the clean slab's middle, which is only 6 Å under its outermost atoms, moved by their initial-state shifts to the mean of that element's atoms there.", "binding_energy_eV": {"Ti 2p3/2": {"r²SCAN": 463.4, "HSE06": 463.7, "PBEsol": 462.98}, "O 1s": {"r²SCAN": 535.58, "HSE06": 535.64, "PBEsol": 535.67}}, "electronic_permittivity_in_the_slab's_middle_in_r²SCAN": 5.4, "change_of_the_vacuum_level_from_the_clean_face's_in_r²SCAN_eV": 0.21}, "lines": [{"line": "Si 2p3/2", "atom": "Si1", "which_is": "Si in ClH2Si, bonded to 2 H and Cl, and to O of the surface", "atoms_like_it_with_itself": 1, "bond_lengths_ang": {"H": [1.46, 1.47], "Cl": [2.14], "surface O": [1.64]}, "height_over_the_clean_face's_outermost_heavy_atom_ang": 1.7, "binding_energy_eV": {"r²SCAN": 107.24, "HSE06": 107.36, "PBEsol": 107.08}, "shifts": [{"from": "free SiH2Cl2's Si bonded to 2 H and 2 Cl", "eV": {"r²SCAN": -1.6, "HSE06": -1.53, "PBEsol": -1.66}, "initial-state_part_in_r²SCAN_eV": -0.25, "final-state_part_in_r²SCAN_eV": -1.35}], "in_r²SCAN": {"bader_charge_without_and_with_the_hole_e": [2.82, 2.28], "species'_gain_of_bader_electrons_with_the_hole": 0.32, "correction_for_the_hole's_images_already_included_eV": 3.47}}, {"line": "Cl 2p3/2", "atom": "Cl2", "which_is": "Cl, bonded to Ti of the surface", "atoms_like_it_with_itself": 1, "bond_lengths_ang": {"surface Ti": [2.32]}, "height_over_the_clean_face's_outermost_heavy_atom_ang": 1.6, "binding_energy_eV": {"r²SCAN": 203.29, "HSE06": 203.36, "PBEsol": 203.34}, "shifts": [{"from": "free SiH2Cl2's Cl bonded to Si", "eV": {"r²SCAN": -3.16, "HSE06": -3.07, "PBEsol": -3.11}, "initial-state_part_in_r²SCAN_eV": -1.06, "final-state_part_in_r²SCAN_eV": -2.1}], "in_r²SCAN": {"bader_charge_without_and_with_the_hole_e": [-0.59, 0.06], "species'_gain_of_bader_electrons_with_the_hole": 0.3, "correction_for_the_hole's_images_already_included_eV": 3.37}}, {"line": "Cl 2p3/2", "atom": "Cl3", "which_is": "Cl in ClH2Si, bonded to Si, and to Ti of the surface", "atoms_like_it_with_itself": 1, "bond_lengths_ang": {"Si": [2.14], "surface Ti": [2.76]}, "height_over_the_clean_face's_outermost_heavy_atom_ang": 1.7, "binding_energy_eV": {"r²SCAN": 205.01, "HSE06": 205.05, "PBEsol": 204.95}, "shifts": [{"from": "free SiH2Cl2's Cl bonded to Si", "eV": {"r²SCAN": -1.45, "HSE06": -1.39, "PBEsol": -1.5}, "initial-state_part_in_r²SCAN_eV": 0.12, "final-state_part_in_r²SCAN_eV": -1.57}], "in_r²SCAN": {"bader_charge_without_and_with_the_hole_e": [-0.75, 0.01], "species'_gain_of_bader_electrons_with_the_hole": 0.17, "correction_for_the_hole's_images_already_included_eV": 3.47}}, {"line": "Ti 2p3/2", "atom": "Ti4", "which_is": "surface Ti bonded to 5 O, and to Cl of the species", "atoms_like_it_with_itself": 1, "bond_lengths_ang": {"O": [1.82, 1.82, 1.97, 1.97, 2.04], "species Cl": [2.76]}, "height_over_the_clean_face's_outermost_heavy_atom_ang": -0.8, "binding_energy_eV": {"r²SCAN": 463.29, "HSE06": 463.54, "PBEsol": 462.88}, "shifts": [{"from": "the substrate's own line", "eV": {"r²SCAN": -0.1, "HSE06": -0.16, "PBEsol": -0.1}, "initial-state_part_in_r²SCAN_eV": -0.28, "final-state_part_in_r²SCAN_eV": 0.18}], "in_r²SCAN": {"bader_charge_without_and_with_the_hole_e": [2.28, 2.08], "correction_for_the_hole's_images_already_included_eV": 3.06}}, {"line": "Ti 2p3/2", "atom": "Ti5", "which_is": "surface Ti bonded to 5 O, and to Cl of the species", "atoms_like_it_with_itself": 1, "bond_lengths_ang": {"O": [1.9, 1.94, 1.96, 1.96, 2.11], "species Cl": [2.32]}, "height_over_the_clean_face's_outermost_heavy_atom_ang": -0.7, "doubt": "Its energy was slow to settle, probably as electrons drifted into a level that the hole pulls down. So every functional's value may include some or all of that transfer, and a measured line may be split, or lie higher. ", "binding_energy_eV": {"r²SCAN": 463.54, "HSE06": 463.82, "PBEsol": 463.09}, "shifts": [{"from": "the substrate's own line", "eV": {"r²SCAN": 0.14, "HSE06": 0.12, "PBEsol": 0.11}, "initial-state_part_in_r²SCAN_eV": 0.15, "final-state_part_in_r²SCAN_eV": -0.01}], "in_r²SCAN": {"bader_charge_without_and_with_the_hole_e": [2.29, 2.06], "correction_for_the_hole's_images_already_included_eV": 3.16}}, {"line": "O 1s", "atom": "O6", "which_is": "surface O bonded to 2 Ti, and to Si of the species", "atoms_like_it_with_itself": 1, "bond_lengths_ang": {"Ti": [2.0, 2.11], "species Si": [1.64]}, "height_over_the_clean_face's_outermost_heavy_atom_ang": 0.1, "binding_energy_eV": {"r²SCAN": 536.67, "HSE06": 536.73, "PBEsol": 536.67}, "shifts": [{"from": "the substrate's own line", "eV": {"r²SCAN": 1.09, "HSE06": 1.08, "PBEsol": 1.0}, "initial-state_part_in_r²SCAN_eV": 0.2, "final-state_part_in_r²SCAN_eV": 0.89}], "in_r²SCAN": {"bader_charge_without_and_with_the_hole_e": [-1.46, -0.88], "correction_for_the_hole's_images_already_included_eV": 3.25}}], "agreement_of_the_functionals": {"shifts_whose_sign_they_agree_on": 5, "shifts_whose_sign_they_disagree_on": 0, "other_shifts_within_0.1_eV_of_zero_in_one_or_more": 1, "their_mean_span": "0.08 eV, or 7% of the shifts' mean size"}, "clean_face's_top_atoms'_binding_energies_in_r²SCAN_eV": ["O bonded to 2 Ti, 0.0 Å deep: 535.58", "Ti bonded to 5 O, 0.9 Å deep: 463.26", "O bonded to 3 Ti, 0.6 Å deep: 535.92", "Ti bonded to 6 O, 1.4 Å deep: 463.46", "O bonded to 3 Ti, 1.4 Å deep: 535.66", "O bonded to 3 Ti, 2.4 Å deep: 536.18"], "structure": {"about": "In Å, with z along the outward normal. The atoms with lines are numbered, and the rest of the species and the slab's nearest atoms follow.", "cell_ang": [[11.325, 0.0, 0.0], [0.0, 10.247, 0.0], [0.0, 0.0, 26.0]], "atoms": ["Si1 0.00 0.00 0.00", "Cl2 0.91 -2.77 -0.09", "Cl3 -0.84 1.96 0.05", "Ti4 -1.09 3.11 -2.44", "Ti5 0.80 -2.17 -2.32", "O6 0.57 -0.24 -1.52", "H 1.08 0.11 0.98", "H -1.16 -0.82 0.37", "O -1.10 4.05 -4.00", "O -1.10 4.75 -1.65", "O 0.80 -3.91 -3.09", "O 0.83 -1.02 -3.88", "O -1.13 -2.51 -2.37", "O 2.74 -2.49 -2.42", "O -2.99 2.61 -2.32", "O 0.82 2.64 -2.41", "Ti 0.78 0.82 -3.21", "O -1.10 1.19 -3.14", "O -2.94 -0.40 -1.68", "Ti -1.12 5.88 -3.09", "O 2.68 1.13 -3.04", "Ti 2.73 -4.35 -3.12", "Ti -2.98 0.78 -3.10"]}, "run_times": ["the ground state of a slab in VASP, in PBEsol and then r²SCAN and then HSE06, with its answer to a field (149 atoms): 3,835 s on 16 vCPUs (Intel Xeon).", "a core hole of a slab in VASP, in PBEsol and then r²SCAN and then HSE06, 6 runs (149 atoms): 2,089 to 5,171 s each on 16 vCPUs (AMD EPYC, Intel Xeon)."]}